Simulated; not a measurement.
{"formula": "Ba2Re6S11", "space_group": "R-3c", "property": "surface energy and band edges", "of": {"face": "(1 0 -1 1)", "terminations": ["S (out of BaS), with S (out of ReS) at 0.15 Å, Re (out of ReS) at 0.81 Å and Re at 1.50 Å beneath it as cut", "BaS, with S (out of ReS) at 0.16 Å, S at 0.47 Å, Re (out of ReS) at 0.81 Å, Ba (out of BaS) at 0.95 Å and Re at 1.50 Å beneath it as cut"]}, "method": {"name": "r²SCAN on a slab", "program": "dft"}, "notes": ["The cut isn't flat, but goes round some atoms.", "The cut breaks 12.7 Ba–S (3.14 to 3.53 Å) and 2.9 Re–S (2.50 Å) bonds per nm², for the two new faces together.", "The slab's two sides differ, so its energy and stress are their means, and any pair of numbers is in the order of the terminations.", "The slab is bare and stoichiometric. A learned potential (PET-OMat) chose its cut.", "The values leave out spin–orbit coupling.", "The remaining notes are on the crystal's structure and ground state.", "The gap in r²SCAN is typically 20 to 30% too narrow, by our tests.", "With spin–orbit coupling a gap in r²SCAN is usually too narrow, so it needn't be nearer the real one than the gap without."], "caution": "Some of these results are doubtful; see the notes after them.", "structure": {"cell": {"a": 9.247, "c": 32.119}, "sites": [["Ba", "12c", 0, 0, 0.1884], ["Re", "36f", 0.0216, 0.1721, 0.4664], ["S", "12c", 0, 0, 0.0908], ["S", "18e", 0.7315, 0, 0.25], ["S", "36f", 0.0133, 0.3872, 0.1968]], "relaxed_in": "r²SCAN", "starting_structure": "a measured one from the Crystallography Open Database", "slab": {"atoms": 114, "thickness_A": 23.3, "surface_cell": {"a": 9.25, "b": 11.96, "gamma": 112.7}}}, "values": {"mean_surface_energy_J_per_m2": null, "ionisation_energy_eV": null, "electron_affinity_eV": null}, "ground_state": {"method": "r²SCAN", "program": "dft", "energy_above_hull_meV_per_atom": 0, "magnetic_order": "none"}, "notes_on_the_results": {"notes": ["As cut, the slab has an electric field inside, from a polar cut or from charge that passes between its sides, and it wasn't relaxed. Another termination of this face needn't have one. Such a field tilts a slab's levels, and makes its energy depend on its thickness. So its figures are unreliable, and none is given as a value.", "The remaining notes are on the crystal's structure and ground state.", "The ground state's band edges weren't searched for again with spin–orbit coupling, so its gap with that may be too wide."], "on_the_method": {"known_error": "None applies, since it gives no value."}}, "run_times": {"this_property": ["The learned potential PET-OMat, first guess at the structure, which DFT may not use (38 atoms): 9 s on 4 vCPUs (Intel Xeon).", "The learned potential PET-OMat, screening and relaxations of candidate slabs, 5 runs: from 1.9 min (at most 128 atoms, 1 face) to 8.8 min (at most 128 atoms, 11 faces) on 16 vCPUs, summing to 22 min.", "r²SCAN relaxation in a fixed cell, 4 runs (cell with vacuum, 5 steps): from 44 s (76 atoms, 4 k-points) to 89 s (114 atoms, 6 k-points) on 16 vCPUs (AMD EPYC), summing to 3.9 min.", "r²SCAN single point, 19 runs: from 20 s (38 atoms, 60 k-points) to 5.0 min (114 atoms, 30 k-points, cell with vacuum) on 16 vCPUs, summing to 29 min.", "r²SCAN single point, 4 runs (38 atoms): from 38 s (3×3×3 k-mesh) to 63 s (30 k-points) on 4 vCPUs (Intel Xeon), summing to 3.5 min.", "r²SCAN single point with band energies, 2 runs (114 atoms, cell with vacuum): 2.8 min (12 k-points, bands at 14 k-points) and 2.9 min (8 k-points, bands at 12 k-points) on 16 vCPUs (AMD EPYC).", "r²SCAN single point with band energies (38 atoms, 16 k-points, bands at 1 k-point): 21 s on 4 vCPUs (Intel Xeon).", "HSE06 single point with band energies (38 atoms, 16 k-points, bands at 3 k-points): 67 s on 32 vCPUs (Intel Xeon).", "HSE06 single point, 2 runs (76 atoms, 4 k-points, cell with vacuum): 3.0 to 7.2 min each on 16 vCPUs.", "Together these used 20 vCPU-hours.", "These runs were for 6 cuts of its faces together."]}}